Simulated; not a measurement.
{"material": "ZrO2 with Sr on 3.12% of the cation sites and compensating vacancies on 1.56% of the O sites, as a (001) film at -3% biaxial strain", "series": ["Fluorite oxides with 1 Sr on cation sites and 1 anion vacancy, in a cell of 32 formula units, as a (001) film at -3% strain: the host changes", "ZrO2 with 1 Sr on cation sites and 1 anion vacancy, in a cell of 32 formula units, as a (001) film: the strain changes", "ZrO2 with 1 X on cation sites and 1 anion vacancy, in a cell of 32 formula units, as a (001) film at -3% strain: the element X changes"], "method": "Plane-wave PAW DFT in our DFT code, with static nuclei, in a neutral periodic cell of 32 formula units, Zr31SrO63. Structures were searched with the learned potential PET-MAD, which also proposed the steps, and relaxed on r²SCAN+rVV10's forces at the k-point (¼, ¼, ¼). Values in r²SCAN, PBEsol and LDA are each relaxed again in that functional, on its own lattice, and HSE06's are single points on the r²SCAN+rVV10 structures. Energies, gaps and charges are taken on four k-points that include Γ, after a search for lower electronic states, which also tries spin in the main method, and in the others if the gap is narrow. A gap is between the last filled and the first empty level there, a defect's included. The smooth cutoff is centred at 570 eV, or 510 eV in HSE06. The film is a bulk cell with no surfaces, whose plane is held at this strain from the same composition's stress-free polar phase (positive is tensile). It can stretch and shear out of that plane. The polar phase's long axis is a, its polar and spacer layers alternate along b, and its polar axis is c. Space groups are those of the pure oxides. Each phase was tested for a plateau by relaxing its atoms further, towards 0.001 eV/Å, and then its cell if they moved, and any fall of over 0.5 meV per formula unit was kept. The cations are in one fixed quasi-random arrangement. Coordinations are Hoppe's effective ones, with their weighted bond lengths. PET-MAD tried each compensating vacancy or guest anion on each site in turn, separately in each stress-free phase. The search for the tetragonal phase leans against forms in which Hf and Zr lose their eighth bond, and of two searches for a sevenfold phase, one that keeps it whole is preferred to one that half collapses. Each rival phase is clamped to the same plane, in the lowest of the orientations that fit it best. The polar phase has the film's named orientation, and is listed again in its own lowest one, which is the fair match for its rivals. Lattices are in the first one's axes. The orientations that are tried follow the pure phase's shape and symmetry, so with dopants or vacancies an untried one can lie lower. The other methods keep the main one's orientations, which needn't be their lowest, as the functionals differ in how far they favour a denser one. A phase that wasn't found may last in an orientation that fits less well. Two cells' levels are lined up by the mean electrostatic potential at their O atoms. There is no vibrational, surface or interface energy.", "known_errors": ["The checks against measurements give mean differences, for r²SCAN+rVV10 unless another method is named. Our marks were set beforehand. A value's is in brackets, and changes between compositions or stresses have to be within 50% of their size, with 80% going the right way.", "The polar phase's lattice constants, against measured ones of HfO2 with Ce, Y or Zr and of ZrO2: 0.6% off on 16 values (mark 1%). This met our marks.", "The HSE06 gap, against a film of Hf0.5Zr0.5O2: 6% too high on 1 value (mark 10%). This met our marks.", "The tetragonal phase's energy over the monoclinic's at 0 K, against the heats of that change in hot HfO2 and ZrO2: 28% too high on 2 values (mark 30%); the change is 98% off. This missed our marks.", "Whether the dopants with which one lab found a high remanent polarisation (Y, La, Sr, Ba, Nd, Sm and Er) favour polar over monoclinic HfO2, at 6.25%, more than those with a low one (Al, Ga, In, Mg, Co and Ni): 42 of 42 pairs go the right way. This met our marks. The order within either group wasn't tested.", "Which way HfO2's phases move with more Y, Sr, Ba, Mg or Ce, against experiment: 5 of 6 go the right way. This met our marks. The wrong one is Mg's.", "Other dopants weren't checked, nor the effects of vacancies or strain.", "VASP's r²SCAN+rVV10 differs by 6% on 23 energies (of 36 meV per formula unit on average).", "In undoped crystals, on 33 energies (of 47 meV per formula unit on average), the differences from the RPA are 6% for r²SCAN+rVV10, 33% for r²SCAN, 13% for PBEsol, 35% for LDA and 50% for HSE06.", "A doped cell's stress-free phases are searched twice, the second time harder. So a lower form may remain.", "Another quasi-random arrangement of the dopants changed 84 energies between phases by 24% on average, and 28 meV per formula unit at most."], "energy_over_the_polar_phase_meV_per_formula_unit": {"monoclinic (P2₁/c)": {"r²SCAN+rVV10": -13.1, "r²SCAN": -27.6, "PBEsol": -26.9, "LDA": -12.7, "HSE06": -34.5, "methods_agree_on_the_sign": "yes"}, "antipolar orthorhombic (Pbca)": {"r²SCAN+rVV10": -84.5, "r²SCAN": -78.9, "PBEsol": -78.7, "LDA": -83.7, "HSE06": -74.1, "methods_agree_on_the_sign": "yes"}, "tetragonal (P4₂/nmc)": {"r²SCAN+rVV10": -9.0, "r²SCAN": -5.6, "PBEsol": -10.3, "LDA": -28.7, "HSE06": -6.7, "methods_agree_on_the_sign": "yes"}, "best-oriented polar": {"r²SCAN+rVV10": -60.6, "r²SCAN": -58.3, "PBEsol": -57.9, "LDA": -61.0, "HSE06": -55.8, "methods_agree_on_the_sign": "yes"}}, "lowest_of_these": {"r²SCAN+rVV10": "antipolar", "r²SCAN": "antipolar", "PBEsol": "antipolar", "LDA": "antipolar", "HSE06": "antipolar"}, "changes": {"from": "ZrO2 with Sr on 3.12% of the cation sites and compensating vacancies on 1.56% of the O sites, as a (001) film at 0% biaxial strain", "the monoclinic (P2₁/c) phase's energy over that of the polar phase in the film's named orientation, in meV per formula unit": {"r²SCAN+rVV10": 5.1, "r²SCAN": 3.7, "PBEsol": 7.6, "LDA": 9.7, "HSE06": 6.7, "methods_agree_on_the_sign": "yes"}, "the antipolar orthorhombic (Pbca) phase's energy over that of the polar phase in the film's named orientation, in meV per formula unit": {"r²SCAN+rVV10": -72.5, "r²SCAN": -70.1, "PBEsol": -69.2, "LDA": -72.6, "HSE06": -67.8, "methods_agree_on_the_sign": "yes"}, "the tetragonal (P4₂/nmc) phase's energy over that of the polar phase in the film's named orientation, in meV per formula unit": {"r²SCAN+rVV10": -34.5, "LDA": -43.6, "HSE06": -35.5, "methods_agree_on_the_sign": "yes", "note": "The other case's record lists a doubt on this."}, "the best-oriented polar phase's energy over that of the polar phase in the film's named orientation, in meV per formula unit": {"r²SCAN+rVV10": -60.6, "r²SCAN": -58.3, "PBEsol": -57.9, "LDA": -61.0, "HSE06": -55.8, "methods_agree_on_the_sign": "yes"}, "the polar phase's gap, in eV": {"r²SCAN+rVV10": 0.13, "r²SCAN": 0.12, "PBEsol": 0.09, "LDA": 0.1, "HSE06": 0.13, "methods_agree_on_the_sign": "yes"}, "the polar phase's last filled and first empty levels, in eV": {"HSE06": [0.05, 0.18]}}, "phases": {"polar orthorhombic (Pca2₁)": {"search": "PET-MAD relaxed 17 starts, of which 17 kept this phase, and r²SCAN+rVV10 refined 1.", "r²SCAN+rVV10": {"a_b_c_A": [5.123, 4.914, 5.214], "angles_deg": [90.0, 90.1, 90.0], "volume_per_cation_site_A3": 32.81, "by_element": {"Sr": {"coordination": 6.2, "bond_A": 2.424, "bader_charge_e": 1.58}, "Zr": {"coordination": 6.7, "bond_A": 2.12, "bader_charge_e": 2.68}, "O": {"coordination": 3.4, "bond_A": 2.12, "bader_charge_e": -1.34}}, "mean_anion_shifts_from_fluorite_A": {"tetragonal_along_a": 0.337, "polar_along_c": 0.31, "antipolar_along_c": 0.31}, "mean_stress_in_the_plane_GPa": -14.2, "rms_shift_from_the_pure_phase_A": 0.13}, "r²SCAN": {"a_b_c_A": [5.138, 4.925, 5.226], "angles_deg": [90.0, 90.1, 90.0]}, "PBEsol": {"a_b_c_A": [5.109, 4.904, 5.204], "angles_deg": [90.0, 90.2, 90.0]}, "LDA": {"a_b_c_A": [5.066, 4.871, 5.168], "angles_deg": [90.0, 90.2, 90.0]}, "gap_eV": {"r²SCAN+rVV10": 4.09, "r²SCAN": 4.12, "PBEsol": 3.61, "LDA": 3.59, "HSE06": 5.2}, "lowest_sites_found": [{"what": "anion vacancy", "bonded_sites": ["Sr", "Zr", "Zr"], "nearest_dopant_A": 2.0}]}, "monoclinic (P2₁/c)": {"search": "PET-MAD relaxed 18 starts, of which 18 kept this phase, and r²SCAN+rVV10 refined 2.", "r²SCAN+rVV10": {"a_b_c_A": [5.123, 4.914, 5.415], "angles_deg": [97.3, 90.0, 90.0], "volume_per_cation_site_A3": 33.81, "by_element": {"Sr": {"coordination": 5.5, "bond_A": 2.387, "bader_charge_e": 1.59}, "Zr": {"coordination": 6.5, "bond_A": 2.112, "bader_charge_e": 2.67}, "O": {"coordination": 3.3, "bond_A": 2.113, "bader_charge_e": -1.34}}, "mean_stress_in_the_plane_GPa": -13.4}, "r²SCAN": {"a_b_c_A": [5.138, 4.925, 5.453], "angles_deg": [97.5, 90.0, 90.0]}, "PBEsol": {"a_b_c_A": [5.109, 4.904, 5.426], "angles_deg": [97.7, 90.0, 90.0]}, "LDA": {"a_b_c_A": [5.066, 4.871, 5.372], "angles_deg": [97.6, 90.0, 90.0]}, "gap_eV": {"r²SCAN+rVV10": 4.23, "r²SCAN": 4.25, "PBEsol": 3.68, "LDA": 3.68, "HSE06": 5.31}, "last_filled_and_first_empty_levels'_shifts_from_the_polar_phase_eV": {"HSE06": [-0.11, -0.01]}, "lowest_sites_found": [{"what": "anion vacancy", "bonded_sites": ["Sr", "Zr", "Zr"], "nearest_dopant_A": 2.0}]}, "antipolar orthorhombic (Pbca)": {"search": "PET-MAD relaxed 17 starts, of which 17 kept this phase, and r²SCAN+rVV10 refined 1.", "r²SCAN+rVV10": {"a_b_c_A": [5.123, 4.914, 5.321], "angles_deg": [89.8, 89.9, 90.0], "volume_per_cation_site_A3": 33.49, "by_element": {"Sr": {"coordination": 6.2, "bond_A": 2.448, "bader_charge_e": 1.59}, "Zr": {"coordination": 6.7, "bond_A": 2.139, "bader_charge_e": 2.68}, "O": {"coordination": 3.4, "bond_A": 2.138, "bader_charge_e": -1.34}}, "mean_stress_in_the_plane_GPa": -3.7}, "r²SCAN": {"a_b_c_A": [5.138, 4.925, 5.331], "angles_deg": [89.8, 89.9, 90.0]}, "PBEsol": {"a_b_c_A": [5.109, 4.904, 5.309], "angles_deg": [89.8, 89.9, 90.0]}, "LDA": {"a_b_c_A": [5.066, 4.871, 5.271], "angles_deg": [89.8, 89.9, 90.0]}, "gap_eV": {"r²SCAN+rVV10": 4.3, "r²SCAN": 4.3, "PBEsol": 3.76, "LDA": 3.74, "HSE06": 5.41}, "last_filled_and_first_empty_levels'_shifts_from_the_polar_phase_eV": {"HSE06": [-0.17, 0.03]}, "lowest_sites_found": [{"what": "anion vacancy", "bonded_sites": ["Sr", "Zr", "Zr"], "nearest_dopant_A": 2.0}]}, "tetragonal (P4₂/nmc)": {"search": "PET-MAD relaxed 17 starts, of which 17 kept this phase, and r²SCAN+rVV10 refined 1.", "r²SCAN+rVV10": {"a_b_c_A": [5.123, 4.914, 5.253], "angles_deg": [90.2, 89.8, 90.0], "volume_per_cation_site_A3": 33.06, "by_element": {"Sr": {"coordination": 6.8, "bond_A": 2.411, "bader_charge_e": 1.58}, "Zr": {"coordination": 6.5, "bond_A": 2.134, "bader_charge_e": 2.69}, "O": {"coordination": 3.3, "bond_A": 2.137, "bader_charge_e": -1.35}}, "mean_stress_in_the_plane_GPa": -9.1, "rms_shift_from_the_pure_phase_A": 0.14, "share_of_Hf_and_Zr_with_eight_bonds_of_those_that_vacancies_allow": 1.0}, "r²SCAN": {"a_b_c_A": [5.138, 4.925, 5.278], "angles_deg": [90.2, 89.9, 90.0]}, "PBEsol": {"a_b_c_A": [5.109, 4.904, 5.231], "angles_deg": [90.2, 89.9, 90.0]}, "LDA": {"a_b_c_A": [5.066, 4.871, 5.163], "angles_deg": [90.2, 89.8, 90.0]}, "gap_eV": {"r²SCAN+rVV10": 4.31, "r²SCAN": 4.33, "PBEsol": 3.82, "LDA": 3.79, "HSE06": 5.43}, "last_filled_and_first_empty_levels'_shifts_from_the_polar_phase_eV": {"HSE06": [0.0, 0.23]}, "lowest_sites_found": [{"what": "anion vacancy", "bonded_sites": ["Sr", "Zr", "Zr", "Zr"], "nearest_dopant_A": 2.1}]}, "best-oriented polar": {"search": "PET-MAD relaxed 18 starts, of which 18 kept this phase, and r²SCAN+rVV10 refined 1.", "r²SCAN+rVV10": {"a_b_c_A": [5.123, 4.914, 5.34], "volume_per_cation_site_A3": 33.61, "by_element": {"Sr": {"coordination": 6.1, "bond_A": 2.438, "bader_charge_e": 1.59}, "Zr": {"coordination": 6.6, "bond_A": 2.135, "bader_charge_e": 2.68}, "O": {"coordination": 3.3, "bond_A": 2.135, "bader_charge_e": -1.34}}, "mean_stress_in_the_plane_GPa": -4.7}, "r²SCAN": {"a_b_c_A": [5.138, 4.925, 5.355]}, "PBEsol": {"a_b_c_A": [5.109, 4.904, 5.327], "angles_deg": [89.9, 90.1, 90.0]}, "LDA": {"a_b_c_A": [5.066, 4.871, 5.285], "angles_deg": [89.9, 90.1, 90.0]}, "gap_eV": {"r²SCAN+rVV10": 4.08, "r²SCAN": 4.11, "PBEsol": 3.61, "LDA": 3.58, "HSE06": 5.19}, "last_filled_and_first_empty_levels'_shifts_from_the_polar_phase_eV": {"HSE06": [-0.1, -0.12]}}, "non-polar orthorhombic (Pbcn)": {"not_found": "It wasn't found without stress, so it wasn't tried as a film."}}, "r²SCAN+rVV10_structure_of_the_polar_phase": {"cell_A": [[10.246, 0.0, 0.0], [0.0, 9.828, 0.0], [-0.026, 0.004, 10.427]], "fractional_positions": {"Sr": "0.9987 0.9804 0.0018", "Zr": "0.0192 0.0114 0.4962; 0.9870 0.2401 0.2463; 0.9863 0.2402 0.7483; 0.0155 0.5180 0.0010; 0.0185 0.5077 0.4977; 0.9838 0.7396 0.2580; 0.9892 0.7349 0.7320; 0.2344 0.0141 0.2522; 0.2341 0.0123 0.7507; 0.2603 0.2364 0.9984; 0.2675 0.2406 0.4997; 0.2341 0.5122 0.2486; 0.2351 0.5092 0.7520; 0.2708 0.7436 0.9988; 0.2711 0.7425 0.5011; 0.5191 0.0136 0.9993; 0.5188 0.0130 0.4993; 0.4829 0.2412 0.2488; 0.4843 0.2400 0.7495; 0.5105 0.5056 0.0011; 0.5175 0.5098 0.5021; 0.4821 0.7423 0.2526; 0.4860 0.7416 0.7502; 0.7363 0.0161 0.2467; 0.7375 0.0144 0.7459; 0.7691 0.2428 0.9985; 0.7693 0.2411 0.4984; 0.7338 0.5074 0.2535; 0.7367 0.5090 0.7558; 0.7469 0.7368 0.0122; 0.7637 0.7419 0.5035", "O": "0.1318 0.1482 0.1278; 0.1230 0.1531 0.3757; 0.1303 0.1482 0.6218; 0.1264 0.1583 0.8682; 0.0639 0.4199 0.1815; 0.1880 0.4144 0.4324; 0.0662 0.4161 0.6816; 0.1866 0.4204 0.9391; 0.1268 0.6612 0.1239; 0.1231 0.6489 0.3760; 0.1341 0.6472 0.6216; 0.1157 0.6548 0.8726; 0.0622 0.9191 0.2292; 0.1952 0.9209 0.4508; 0.0595 0.9178 0.6954; 0.1991 0.9087 0.9261; 0.3823 0.1029 0.1222; 0.3728 0.1035 0.3748; 0.3824 0.1038 0.6243; 0.3731 0.1010 0.8741; 0.3135 0.3380 0.1864; 0.4386 0.3371 0.4361; 0.3156 0.3389 0.6838; 0.4339 0.3359 0.9326; 0.3794 0.6029 0.1270; 0.3714 0.6028 0.3758; 0.3826 0.6028 0.6263; 0.3688 0.6049 0.8754; 0.3161 0.8407 0.1841; 0.4400 0.8389 0.4328; 0.3167 0.8370 0.6854; 0.4504 0.8350 0.9379; 0.6291 0.1512 0.1232; 0.6223 0.1491 0.3726; 0.6314 0.1510 0.6229; 0.6198 0.1476 0.8743; 0.5636 0.4126 0.1844; 0.6866 0.4139 0.4341; 0.5675 0.4153 0.6889; 0.6865 0.4188 0.9376; 0.6248 0.6441 0.1318; 0.6193 0.6495 0.3786; 0.6335 0.6470 0.6300; 0.6156 0.6449 0.8785; 0.5735 0.9084 0.1771; 0.6898 0.9145 0.4307; 0.5671 0.9140 0.6820; 0.7111 0.9175 0.9336; 0.8731 0.1152 0.1297; 0.8734 0.1025 0.3740; 0.8820 0.1032 0.6206; 0.8648 0.1186 0.8657; 0.8178 0.3449 0.1799; 0.9365 0.3391 0.4290; 0.8150 0.3409 0.6780; 0.9297 0.3570 0.9207; 0.8752 0.6062 0.1258; 0.8688 0.6050 0.3765; 0.8804 0.5982 0.6247; 0.8722 0.6447 0.8811; 0.8272 0.8477 0.1685; 0.9406 0.8296 0.4508; 0.8163 0.8377 0.6871"}}, "run_times": ["one phase's search with PET-MAD, and its r²SCAN+rVV10 relaxations in our DFT code, 5 runs (95 atoms): 446 to 1,224 s each on 4 vCPUs (AMD EPYC).", "one phase's search with PET-MAD, and its r²SCAN+rVV10 relaxations in our DFT code, 5 runs (95 atoms): 501 to 1,736 s each on 8 vCPUs (AMD EPYC, Intel Xeon).", "tighter r²SCAN+rVV10 relaxations of the phases in our DFT code, 6 runs (95 atoms): 74 to 136 s each on 8 vCPUs (AMD EPYC, Intel Xeon).", "one phase's r²SCAN+rVV10 relaxations in our DFT code as a clamped film, with starts and steps from PET-MAD, 5 runs (95 atoms): 153 to 425 s each on 8 vCPUs (AMD EPYC, Intel Xeon).", "r²SCAN+rVV10 single points in our DFT code, with a search for lower electronic states and Bader charges (95 atoms): 3,351 s on 8 vCPUs (AMD EPYC).", "the phases, bands and saddle relaxed again in r²SCAN, in our DFT code, with steps from PET-MAD (95 atoms): 3,639 s on 8 vCPUs (Intel Xeon).", "tighter r²SCAN relaxations of the phases in our DFT code (95 atoms): 380 s on 8 vCPUs (Intel Xeon).", "r²SCAN single points in our DFT code, with a search for lower electronic states (95 atoms): 1,969 s on 8 vCPUs (Intel Xeon).", "the phases, bands and saddle relaxed again in PBEsol, in our DFT code, with steps from PET-MAD (95 atoms): 2,646 s on 8 vCPUs (Intel Xeon).", "tighter PBEsol relaxations of the phases in our DFT code (95 atoms): 155 s on 8 vCPUs (AMD EPYC).", "PBEsol single points in our DFT code, with a search for lower electronic states (95 atoms): 359 s on 8 vCPUs (Intel Xeon).", "the phases, bands and saddle relaxed again in LDA, in our DFT code, with steps from PET-MAD (95 atoms): 2,509 s on 8 vCPUs (Intel Xeon).", "tighter LDA relaxations of the phases in our DFT code (95 atoms): 304 s on 8 vCPUs (Intel Xeon).", "LDA single points in our DFT code, with a search for lower electronic states (95 atoms): 309 s on 8 vCPUs (Intel Xeon).", "HSE06 single points in our DFT code, with a search for lower electronic states (95 atoms): 2,208 s on 16 vCPUs (Intel Xeon).", "HSE06 single points in our DFT code, with a search for lower electronic states (95 atoms): 12 s on one H100."]}